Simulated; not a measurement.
{"formula": "BaSrAg2P2", "space_group": "P-3m1", "property": "surface energy and band edges", "of": {"face": "(1 0 -1 1)", "termination": "half a plane of Sr, with Ag at 0.35 Å beneath it as cut"}, "method": {"name": "r²SCAN+rVV10 on a slab, with HSE06 for the band edges that are marked so", "program": "dft", "known_error": "In our tests on ten faces, ionisation energies were on average 0.4 eV off in HSE06 and 0.8 in r²SCAN, and up to 1.1 and 1.7 too low (MgO), and seven faces' affinities 0.3 and 0.4 eV off on average, and up to 0.9 and 1.2; the surface energy is untested."}, "notes": ["The cut leaves half of one plane on each side, and a face that ends in a whole plane can have very different values.", "The cut breaks 7.2 Sr–Ag (3.25 Å), 7.2 Sr–P (3.28 Å), 4.8 Ag–P (2.56 Å) and 4.8 Ba–P (3.40 Å) bonds per nm², for the two new faces together.", "The Sr–Ag pairs were taken for bonds by their distances alone. Here those atoms are at most weakly bonded to each other, so those pairs are better read as contacts.", "The slab is bare and stoichiometric. A learned potential (PET-OMat) chose its cut and starting positions, from which r²SCAN+rVV10 relaxed it, with its middle held. A reconstruction may have been missed."], "caution": "The crystal's structure or ground state is in some doubt; see the notes after the results.", "values": {"surface_energy_J_per_m2": 0.95, "ionisation_energy_eV": 2.3, "electron_affinity_eV": 1.93, "ionisation_energy_hse06_eV": 2.35, "electron_affinity_hse06_eV": 1.62, "gap_at_face_eV": 0.37, "tensile_surface_stress_averaged_over_directions_N_per_m": 0.1, "outer_atoms_move_out_from_slab_middle_A": {"Sr": -0.42}}, "structure": {"cell": {"a": 4.438, "c": 8.541}, "sites": [["Ba", "1a", 0, 0, 0], ["Sr", "1b", 0, 0, 0.5], ["Ag", "2d", "1/3", "2/3", 0.2654], ["P", "2d", "1/3", "2/3", 0.739]], "relaxed_in": "r²SCAN+rVV10", "starting_structure": "a calculated one from the Open Quantum Materials Database", "slab": {"atoms": 72, "thickness_A": 21.0, "surface_cell": {"a": 8.88, "b": 9.63, "gamma": 76.7}}}, "ground_state": {"method": "r²SCAN+rVV10", "program": "dft", "energy_above_hull_meV_per_atom": 0, "magnetic_order": "none"}, "notes_on_the_results": {"notes": ["The remaining notes are on the crystal's structure and ground state.", "In r²SCAN+rVV10, a gap as narrow as this crystal's is often half the real one, or less."]}, "run_times": {"this_property": ["The learned potential PET-OMat, first guess at the structure, which DFT may not use (6 atoms): 8 s on 4 vCPUs (Intel Xeon).", "The learned potential PET-OMat, screening and relaxations of candidate slabs, 4 runs (at most 128 atoms): from 18 s (1 face) to 2.5 min (13 faces) on 16 vCPUs, summing to 4.0 min.", "r²SCAN+rVV10 relaxation in a fixed cell, 10 runs (cell with vacuum): from 51 s (24 atoms, 15 k-points, 4 steps) to 19 min (72 atoms, 9 k-points, 5 steps) on 16 vCPUs, summing to 62 min.", "r²SCAN+rVV10 single point, 15 runs: from 7 s (12 atoms, 112 k-points) to 4.5 min (36 atoms, 104 k-points, cell with vacuum) on 16 vCPUs, summing to 19 min.", "r²SCAN+rVV10 single point (6 atoms, 252 k-points): 31 s on 4 vCPUs (AMD EPYC).", "r²SCAN+rVV10 single point with band energies, 3 runs (cell with vacuum): from 85 s (42 atoms, 21 k-points, bands at 21 k-points) to 10 min (72 atoms, 12 k-points, bands at 17 k-points) on 16 vCPUs (AMD EPYC), summing to 17 min.", "r²SCAN+rVV10 single point with band energies, 2 runs (6 atoms, bands at 1 k-point): 8 s (196 k-points) and 9 s (144 k-points) on 4 vCPUs.", "HSE06 single point with band energies (6 atoms, 144 k-points, bands at 1 k-point): 19 s on 16 vCPUs (AMD EPYC).", "HSE06 single point, 3 runs (cell with vacuum): from 4.5 min (24 atoms, 15 k-points) to 19 min (30 atoms, 8 k-points) on 16 vCPUs (AMD EPYC), summing to 33 min.", "HSE06 single point (48 atoms, 4 k-points, cell with vacuum): 14 min on 32 vCPUs (AMD EPYC).", "Together these used 44 vCPU-hours.", "These runs were for 4 cuts of its faces together."]}}